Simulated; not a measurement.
{"formula": "CsIO3", "space_group": "R3m", "property": "relaxed structure and formation energy", "method": {"name": "r²SCAN", "program": "our DFT code", "known_error": "On oxides and halides in our tests, it missed measured formation enthalpies by 0.07 eV per atom and volumes by 1% on average. Its competing phases and elements may have used one too. Put on one zero, their energies agreed within 0.13 meV per atom in nine of ten, but about one magnetic run in fifty ended in another state."}, "notes": ["A learned potential took the relaxation's first steps, and DFT finished it. No distortion of lower symmetry was looked for, except any that an order of spins or orbitals brings, so the crystal may be unstable against one.", "The values with spin–orbit coupling rest on a further run, with no atom moved. All the others leave it out. In our tests on six compounds, our DFT code and VASP differed by 0.01 eV per atom on average in the coupling's effect on the formation energy.", "The hull is built from a list of measured and predicted phases of these elements, in the same method. Most of those were relaxed by a learned potential and then loosely by DFT, which in a few left the potential's cell as it was.", "The formation energy is relative to bcc Cs, solid I₂ and O₂ molecules.", "The gap in r²SCAN is typically 20 to 30% too narrow, by our tests.", "With spin–orbit coupling a gap in r²SCAN is usually too narrow, so it needn't be nearer the real one than the gap without."], "structure": {"cell": {"a": 6.632, "c": 8.122}, "sites": [["Cs", "3a", 0, 0, 0], ["I", "3a", 0, 0, 0.4823], ["O", "9b", 0.1399, 0.8601, 0.3787]], "relaxed_in": "r²SCAN", "before_relaxation": {"source": "a calculated one from the Open Quantum Materials Database", "space_group": "R3m", "cell": {"a": 6.53, "c": 8.004}, "sites": [["Cs", "3a", 0, 0, 0], ["I", "3a", 0, 0, 0.4803], ["O", "9b", 0.1435, 0.8565, 0.373]]}}, "values": {"formation_energy_eV_per_atom": -1.021, "energy_above_hull_meV_per_atom": 0, "cohesive_energy_eV_per_atom": 3.11, "band_gap_eV": 3.51, "gap_is_direct": true, "least_direct_gap_eV": 3.51, "density_g_per_cm3": 4.96, "volume_Å3_per_atom": 20.63, "magnetic_order": "none", "formation_energy_with_spin_orbit_eV_per_atom": -1.009, "band_gap_with_spin_orbit_eV": 3.31, "least_direct_gap_with_spin_orbit_eV": 3.31, "dimensions_of_bonding": 3, "is_polar": true, "nearest_neighbours_Å": {"I–O": 1.81, "Cs–O": 3.23}, "neighbours": {"Cs": "12 O (3 at 3.23, 6 at 3.35 and 3 at 3.47 Å) [CsO₁₂ cuboctahedron]", "I": "3 O at 1.81 Å [IO₃ trigonal pyramid]", "O": "1 I at 1.81 Å and 4 Cs (1 at 3.23, 2 at 3.35 and 1 at 3.47 Å)"}, "lowest_mixture_of_other_formulas": [{"formula": "Cs2I4O11", "space_group": "P2_1/c", "share_of_atoms": 0.51, "formation_energy_eV_per_atom": -0.713, "structure_is_from": "the Materials Project"}, {"formula": "Cs4I2O9", "space_group": "P6_3/mmc", "share_of_atoms": 0.45, "formation_energy_eV_per_atom": -1.115, "structure_is_by_analogy": true}, {"formula": "CsI", "space_group": "Pm-3m", "share_of_atoms": 0.04, "formation_energy_eV_per_atom": -1.78, "structure_is_from": "the Materials Project"}], "energy_above_that_mixture_meV_per_atom": -84}, "measured": ["Measured: band gap 4.2 eV (powder).", "Measured on CsIO3 (phase not stated): density 4.934 g/cm³ (293 K).", "Measured on CsIO3 (monoclinic): density 4.85 g/cm³.", "Measured on CsIO3 (phase not stated): formation enthalpy -526.3 kJ/mol (298 K).", "Measured on CsIO3 (phase not stated): formation enthalpy -525.9 kJ/mol (298 K).", "Measured: volume 20.37 Å³/atom (296 K, diffraction)."], "notes_on_the_results": {"notes": ["Another structure of this formula, one from the Materials Project in space group Pmn2_1, lies 1 meV per atom above the crystal, which counts as a tie, and has nearly the same volume.", "The relaxed crystal is itself among the listed phases.", "No moments survive from a start with parallel spins.", "The band gap is direct, at the zone-boundary point k = (0, 1, 0.5). Here k is in the reciprocal axes of the conventional cell."]}, "run_times": {"relaxation_and_ground_state": ["Our DFT code, r²SCAN single point, 3 runs (5 atoms): from 6 s (108 k-points, spin-polarised) to 10 s (500 k-points) on 4 vCPUs (AMD EPYC), summing to 22 s.", "Our DFT code, r²SCAN relaxation (5 atoms, 108 k-points, 5 steps): 7 s on 4 vCPUs (AMD EPYC).", "Our DFT code, r²SCAN single point with band energies, 2 runs (5 atoms, 108 k-points): 6 s (bands at 17 k-points) and 10 s (bands at 69 k-points) on 4 vCPUs (AMD EPYC).", "Our DFT code, r²SCAN+SOC single point with band energies (5 atoms, 54 k-points, bands at 7 k-points): 10 s on 4 vCPUs (AMD EPYC).", "Our DFT code, r²SCAN+SOC single point with band energies (5 atoms, 54 k-points, with a search for the band edges over many further k-points): 7 s on 16 vCPUs (AMD EPYC).", "Together these used 5.5 vCPU-minutes."]}}